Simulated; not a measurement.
{"material": "amorphous P₅Se₇₀Te₂₅", "nominal_atomic_percent": {"P": 5.0, "Se": 70.0, "Te": 25.0}, "how_its_cells_were_made": "A learned potential (a NEP) cooled 6 melts of about 100 atoms (starting temperature 1200 K) at 0.7 K/ps, under 0.3 GPa, and another, PET-MAD, annealed them. VASP, in r²SCAN+rVV10 without spin, then relaxed each glass's atoms and volume at 0 K. The melts were cooled under a load, which was chosen to bring six trial glasses near their measured densities. So fast a quench leaves more disorder than a real glass has, and the composition may really crystallise or unmix.", "cell": "Number 6 of 6. One cell's values scatter about the glass's.", "atoms_in_the_cell": {"P": 6, "Se": 71, "Te": 25}, "structure": {"method": "A learned potential's quench, last relaxed in r²SCAN+rVV10 by our DFT code.", "cubic_cell_side_angstrom": 14.869, "positions_angstrom": {"P": [[10.23, 8.88, 10.78], [1.18, 0.66, 4.3], [7.85, 11.13, 9.99], [2.26, 2.15, 7.26], [13.16, 9.76, 11.7], [10.68, 13.83, 0.96]], "Se": [[1.06, 12.21, 2.5], [6.84, 0.45, 3.77], [13.03, 7.22, 0.85], [4.83, 12.36, 8.52], [8.39, 9.65, 3.33], [5.0, 9.45, 0.36], [3.42, 10.0, 6.17], [12.25, 10.88, 3.67], [2.1, 7.68, 3.39], [8.66, 5.82, 9.61], [6.6, 5.56, 8.44], [6.82, 2.1, 6.97], [5.77, 13.27, 6.45], [11.51, 0.48, 14.44], [11.06, 4.27, 0.08], [6.02, 10.43, 8.77], [11.09, 10.67, 12.04], [3.7, 14.62, 0.86], [6.3, 7.54, 4.97], [7.48, 12.76, 11.31], [3.98, 2.24, 12.54], [14.26, 0.78, 1.45], [8.74, 3.65, 14.84], [10.36, 8.7, 2.45], [7.24, 0.36, 8.54], [11.95, 11.92, 0.48], [10.47, 3.85, 6.97], [1.02, 5.09, 8.82], [9.81, 3.75, 9.22], [0.08, 8.93, 3.46], [11.5, 0.48, 7.32], [14.1, 8.28, 8.52], [1.41, 9.16, 6.69], [8.23, 4.23, 12.69], [3.52, 1.79, 8.89], [14.79, 10.59, 12.74], [4.0, 4.93, 3.74], [6.19, 11.37, 5.2], [5.67, 7.26, 1.03], [3.13, 4.05, 0.62], [10.6, 7.21, 12.32], [3.12, 1.45, 5.28], [8.4, 6.64, 5.66], [2.89, 12.42, 12.67], [13.1, 5.4, 4.26], [8.01, 9.17, 11.23], [11.6, 9.77, 5.62], [11.43, 13.26, 6.32], [12.5, 14.83, 9.43], [1.21, 1.96, 2.41], [5.96, 1.98, 2.05], [14.52, 9.06, 1.16], [5.71, 0.72, 12.23], [9.62, 11.28, 8.71], [7.6, 6.63, 12.81], [14.41, 1.9, 5.38], [14.24, 3.84, 13.46], [3.28, 9.26, 13.68], [10.89, 14.34, 3.04], [7.85, 7.18, 0.17], [13.13, 10.19, 9.43], [4.62, 13.16, 14.14], [12.98, 7.51, 11.93], [1.77, 4.32, 6.72], [0.23, 1.14, 7.49], [2.12, 6.01, 14.62], [4.37, 9.4, 11.57], [2.34, 12.79, 6.14], [10.89, 4.47, 3.86], [4.98, 3.78, 14.11], [8.47, 13.62, 0.38]], "Te": [[2.07, 14.27, 11.15], [7.39, 13.08, 2.6], [8.94, 8.42, 7.41], [10.47, 9.88, 0.15], [8.83, 2.29, 5.49], [13.44, 4.5, 9.1], [14.38, 14.46, 12.26], [9.59, 1.01, 12.41], [11.22, 2.68, 2.07], [9.04, 10.65, 5.65], [4.53, 6.03, 6.01], [3.41, 7.5, 10.17], [0.36, 13.52, 0.42], [13.4, 13.08, 4.52], [12.25, 6.65, 7.81], [7.28, 1.96, 10.56], [0.13, 11.93, 6.65], [6.34, 4.29, 2.92], [14.2, 5.28, 2.02], [1.29, 5.21, 12.39], [3.33, 13.42, 3.07], [13.63, 2.19, 11.64], [10.33, 13.98, 10.63], [3.81, 9.52, 3.61], [4.87, 5.19, 10.3]]}}, "density": {"method": "The volume that VASP's r²SCAN+rVV10 gave after the learned potential's quench.", "known_error": "It was about 4% under the measured density in 32 chalcogenide glasses and films.", "g_per_cm3": 4.54}, "thermal_conductivity": {"method": "Calculated by the harmonic theory of Allen and Feldman, in r²SCAN+rVV10 without spin, by our plane-wave PAW DFT code. That relaxed the cell's atoms again at its volume, to 0.003 eV/Å, and found its force constants by perturbation theory, at 300 eV and Γ. They were interpolated to 4×4×4 wavevectors, with the long-ranged forces of the Born charges. A mode's diffusivity sums its couplings to the others by the heat flux, and we gave that sum's delta function a Gaussian's standard deviation of 0.31 meV, which is four spacings of the lower half of the modes. The modes have Bose–Einstein statistics, and the structure is frozen at every temperature. Anharmonicity, the long free paths of sound waves, any electrons' heat and a film's interfaces are left out.", "known_error": "It usually reads low, and it failed its check on changes. For about 35 chalcogenide glasses and films at room temperature, it gave a median of about 0.75 of the measured value, and 0.6 to 1.15 for eight in ten. Most bulk selenides read about 0.7, as did Ge₂Sb₂Te₅, the best-measured film, while one laboratory's films and two Te-rich glasses mostly read high. It followed the changes among bulk Ge–Ga–Se glasses, but among like tellurides it did worse than assuming none. Other temperatures are unchecked, and many such glasses soften or crystallise below 600 K.", "at_300_k_w_per_m_k": 0.121, "along_x_y_and_z_at_300_k_w_per_m_k": [0.112, 0.115, 0.136], "by_temperature_w_per_m_k": {"100 K": 0.115, "150 K": 0.119, "200 K": 0.12, "250 K": 0.121, "300 K": 0.121, "400 K": 0.122, "500 K": 0.122, "600 K": 0.122}}, "dielectric_response": {"method": "Perturbation theory in r²SCAN+rVV10 by our DFT code, on one shifted k-point, with the ions' part from the harmonic modes at Γ. One soft mode can dominate that part in a cell.", "known_error": "These weren't checked against measurements, and defect levels in a quenched cell's gap can inflate them. In 99 chalcogenide cells the electronic constant was a median 6% above that of a method in VASP, and the static one 9%.", "electronic_dielectric_constant": 9.45, "static_dielectric_constant": 13.9, "mean_born_charges_e": {"P": 2.12, "Se": -0.5, "Te": 0.92}}, "run_times": ["r²SCAN+rVV10 relaxation, perturbation theory with a field and Allen–Feldman sums in our DFT code (102 atoms): 3,737 s on 16 vCPUs (AMD EPYC)."]}